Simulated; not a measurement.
{"formula": "La4Pd3Zn", "space_group": "Pmm2", "property": "orbital make-up of the electronic states", "method": {"name": "r²SCAN, with Löwdin's projections of the states", "program": "our DFT code", "known_error": "In our tests on 61 crystals, our DFT code and VASP agreed within 0.05 eV on a centre and 1 point on a share nine times in ten, but another choice of orbitals often changes a share by 10 to 60% of itself, and typically moves a centre by 0.1 eV, or by 0.3 for an early metal's d and 0.7 for a metal's p."}, "notes": ["Our DFT code projects the states on free atoms' orbitals, made orthogonal by Löwdin's method, and our own script averages over energy, so counts and shares are approximate.", "A shell's centre is the mean energy of the middle 80% of its filled states, over all its element's atoms, and its marks are the means around their 10% and 90% points. Its count includes its share of the bonds, so a formally empty shell has one too.", "In our tests against measurement (in arXiv:1505.05245 and arXiv:2007.11150), r²SCAN put the d states of Zn and Cd 1.6 to 3.2 eV too high.", "Energies are from the Fermi level, and states are counted down to −12 eV, or −17 for La 5d and Zn 3d. A shell may have gaps between its marks, so its centre is a mean and needn't be a level. Weight in a distant band can pull a mark far out, and the centre too.", "Densities of states are of both spins, and are converged to about 5%, except beside narrow peaks and in dips. Those at the Fermi level are averaged over about 0.1 eV, so beside a steep edge they take in its tail.", "The rest of the states lies in shells that aren't named, such as most elements' outer s, or in no orbital, as between the atoms. Most metals' empty p shells aren't projected on, so their neighbours' counts and shares take in part of that weight.", "The d shell of La is wide enough to take in part of the neighbours' states, so its weight in the filled states and at the Fermi level can be too high.", "The f shell of La is empty in the free atom, so its count is mixed in from other states, and its weight in the filled states and at the Fermi level depends much on the projection."], "values": {"filled_shells": {"La 5d": {"electrons_per_atom": 2.2, "centre_eV": -1.89, "lower_mark_eV": -4.1, "upper_mark_eV": -0.2}, "La 4f": {"electrons_per_atom": 0.2, "centre_eV": -1.92, "lower_mark_eV": -3.9, "upper_mark_eV": -0.2}, "Pd 4d": {"electrons_per_atom": 9.2, "centre_eV": -3.35, "lower_mark_eV": -4.0, "upper_mark_eV": -2.6}, "Zn 3d": {"electrons_per_atom": 9.9, "centre_eV": -7.31, "lower_mark_eV": -7.4, "upper_mark_eV": -7.3}}, "states_at_the_fermi_level_per_eV_per_atom": 0.78, "mean_states_per_eV_per_atom_in_ranges_from_the_fermi_level": {"−1.5 to 0 eV": 0.52, "−0.3 to 0 eV": 0.81, "0 to 0.3 eV": 0.84, "0 to 1.5 eV": 1.19}, "shares_at_the_fermi_level_percent": {"La 5d": 67, "La 4f": 6, "Pd 4d": 5, "the rest": 21}, "states_at_the_fermi_level_per_eV_per_atom_of_its_element": {"La 5d": 1.04, "La 4f": 0.099, "Pd 4d": 0.11, "Zn 3d": 0.011}}, "structure": {"cell": {"a": 3.989, "b": 4.671, "c": 11.234}, "sites": [["La", "1a", 0, 0, 0], ["La", "1b", 0, 0.5, 0.281], ["La", "1c", 0.5, 0, 0.5065], ["La", "1d", 0.5, 0.5, 0.7677], ["Pd", "1a", 0, 0, 0.7224], ["Pd", "1b", 0, 0.5, 0.5507], ["Pd", "1c", 0.5, 0, 0.2106], ["Zn", "1d", 0.5, 0.5, 0.0661]], "relaxed_in": "r²SCAN", "starting_structure": "a calculated one from the Alexandria database"}, "ground_state": {"method": "r²SCAN", "program": "our DFT code", "energy_above_hull_meV_per_atom": 15, "magnetic_order": "none"}, "notes_on_the_results": {"notes": ["Within 1.5 eV of the Fermi level the density of states, per eV and atom and averaged over about 0.1 eV, is highest (1.68) at +1.35 eV. Within 1.5 eV of the Fermi level it is lowest (0.11) at −1.30 eV."]}, "run_times": {"this_property": ["Our DFT code, r²SCAN single point with density of states (8 atoms, 288 k-points, 1,428-point k-mesh for the density of states): 53 s on 16 vCPUs (AMD EPYC)."]}}